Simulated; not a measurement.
{"formula": "TiRh3", "space_group": "Pm-3m", "property": "the elastic constants, and the bulk, shear and Young's moduli, in a hybrid", "method": {"name": "small strains in a hybrid, starting from the crystal as relaxed in HSEsol", "program": "dft", "run_in": "HSEsol", "as_run": ["The DFT code strained the relaxed crystal in HSEsol. Its stresses are corrected for a coarse k-mesh by runs of r²SCAN. r²SCAN has next to no gap there, so that correction is rough."], "in_general": "The crystal is strained slightly along each independent direction, in the hybrid that relaxed it and its own magnetic order. Each cell's atoms are relaxed on a coarse k-mesh, and r²SCAN's change of stress on a fine one corrects for that, except in a magnetic or correlated insulator, or where a strain nearly closes r²SCAN's gap. The moduli are Hill's means at 0 K. The DFT code relaxes the crystal and each strained cell's atoms, and gives the stresses. Our own scripts combine them and fit the constants.", "caveats": ["Those differ slightly, which adds to the error of any difference between the runs, and can by itself fail a check."]}, "caution": "Some of these results are doubtful; see the notes after them.", "structure": {"cell": {"a": 3.773}, "sites": [["Ti", "1a", 0, 0, 0], ["Rh", "3c", 0, 0.5, 0.5]], "relaxed_in": "HSEsol", "starting_structure": "a measured one from the Crystallography Open Database"}, "values": {"bulk_modulus_in_GPa": 284, "shear_modulus_in_GPa": 165, "Young's_modulus_in_GPa": 416}, "notes_on_the_results": {"notes": ["The DFT code strained the relaxed crystal in HSEsol. Its stresses are corrected for a coarse k-mesh by runs of r²SCAN. r²SCAN has next to no gap there, so that correction is rough.", "Elastic constants in GPa (atoms relaxed under strains of about 2%): C₁₁ = 442, C₁₂ = 206, C₄₄ = 207.", "A polycrystal, by Hill's mean: bulk modulus 284 GPa, shear modulus 165 GPa, Young's modulus 416 GPa, Poisson's ratio 0.26.", "With 686 k-points on the coarse mesh in place of 500, the bulk and shear moduli are 284 and 164 GPa, and single strains' stiffnesses move by up to 2%.", "Held at the hybrid's lattice and not its own, and with its atoms relaxed, r²SCAN gives a bulk modulus of 301 GPa and a shear modulus of 156 GPa."], "on_the_method": {"caveats": ["With 686 k-points on the coarse mesh in place of 500, the bulk and shear moduli are 284 and 164 GPa, and single strains' stiffnesses move by up to 2%."]}}, "run_times": {"this_calculation": ["r²SCAN relaxation in a fixed cell for the elastic constants, 3 runs (4 atoms, 20×20×20 k-mesh, 1 step): 7 to 28 s each on 16 vCPUs, summing to 62 s.", "HSEsol relaxation in a fixed cell for the elastic constants, 2 runs (4 atoms, 500 k-points, 1 step): 37 to 75 s each on 16 vCPUs (AMD EPYC).", "r²SCAN single point for the elastic constants, 4 runs (4 atoms): from 6 s (500 k-points) to 6 s (686 k-points) on 4 vCPUs (Intel Xeon), summing to 24 s.", "r²SCAN single point for the elastic constants, 2 runs (4 atoms, 20×20×20 k-mesh): 9 to 11 s each on 16 vCPUs (AMD EPYC).", "HSEsol single point for the elastic constants, 2 runs (4 atoms, 686 k-points): 90 to 94 s each on 16 vCPUs (AMD EPYC).", "Together these used 1.7 vCPU-hours."]}}